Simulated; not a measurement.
{"formula": "Sb4Te2Se", "space_group": "R-3m", "property": "Mössbauer parameters", "of": {"nucleus": "121Sb"}, "method": {"name": "r²SCAN+rVV10", "program": "dft", "known_error": "In our tests its isomer shifts missed 16 measured ones by 0.5 mm/s on average, and its quadrupole couplings missed 83 measured ones of various elements, three of them Sb's, by 10% in the median."}, "notes": ["The parameters are for atoms at rest. Velocities are for the γ ray of 37.13 keV. The coupling is eQVzz, for the ground level's tabulated quadrupole moment Q of −543 mb (Stone, IAEA, INDC(NDS)-0833, 2021). A site's number counts its element's sites in the structure's order.", "The isomer shift is against InSb, from the density at the nucleus by a straight line that is fitted to the measured shifts of 16 sites. In our tests that line put InSb itself at +0.47 mm/s, and not at zero. How well it ranks similar crystals hasn't been tested.", "Spin–orbit coupling is left out, which can move the gradients at and beside Sb and Te. In our tests it moved some heavy elements' by next to nothing, and Bi's in Bi₂Se₃ by over half."], "caution": "Some of these results are doubtful; see the notes after them.", "values": {"sites": {"Sb1": {"isomer_shift_mm_per_s": -2.95, "quadrupole_coupling_mm_per_s": 2.84, "Vzz_1e21_V_per_m2": -6.49, "asymmetry": 0, "Vzz_axis": "along c"}, "Sb2": {"isomer_shift_mm_per_s": -6.44, "quadrupole_coupling_mm_per_s": 0.36, "Vzz_1e21_V_per_m2": -0.81, "asymmetry": 0, "Vzz_axis": "along c"}, "Sb3": {"isomer_shift_mm_per_s": -2.48, "quadrupole_coupling_mm_per_s": 2.41, "Vzz_1e21_V_per_m2": -5.5, "asymmetry": 0, "Vzz_axis": "along c"}, "Sb4": {"isomer_shift_mm_per_s": -6.47, "quadrupole_coupling_mm_per_s": 0.66, "Vzz_1e21_V_per_m2": -1.49, "asymmetry": 0, "Vzz_axis": "along c"}}, "mean_isomer_shift_mm_per_s": -4.59}, "structure": {"cell": {"a": 4.236, "c": 83.889}, "sites": [["Sb", "6c", 0, 0, 0.0328], ["Sb", "6c", 0, 0, 0.2473], ["Sb", "6c", 0, 0, 0.319], ["Sb", "6c", 0, 0, 0.4613], ["Te", "6c", 0, 0, 0.1849], ["Te", "6c", 0, 0, 0.3988], ["Se", "6c", 0, 0, 0.1069]], "relaxed_in": "r²SCAN+rVV10", "starting_structure": "a calculated one, made by putting other elements into a structure from the Materials Project or the Crystallography Open Database and relaxing it with the learned potential PET-OMat"}, "ground_state": {"method": "r²SCAN+rVV10", "program": "dft", "energy_above_hull_meV_per_atom": 4, "magnetic_order": "none"}, "notes_on_the_results": {"notes": ["At Sb2, a coarser mesh of k-points changes the quadrupole coupling by 0.04 mm/s.", "At Sb4, a coarser mesh of k-points changes the quadrupole coupling by 0.04 mm/s.", "By Löwdin's projections, Sb1's valence shell holds 1.82 s and 3.16 p electrons, of which the p orbital along the axis of Vzz holds 1.13 electrons, and the two across it 1.01 each on average; Sb3's valence shell holds 1.78 s and 3.17 p electrons, of which the p orbital along the axis of Vzz holds 1.11 electrons, and the two across it 1.03 each on average; Sb4's valence shell holds 1.93 s and 2.67 p electrons, of which the p orbital along the axis of Vzz holds 0.90 electrons, and the two across it 0.88 each on average. These counts move charge from anions to cations, so they compare only between sites with like neighbours, and to about 0.03 electron. In our tests an imbalance of under 0.2 electron followed the gradient poorly. In a few test crystals an s electron was worth about −19 mm/s of shift, and a p electron +1.", "The remaining notes are on the crystal's structure and ground state.", "The ground state's bands, in r²SCAN+rVV10, touch or overlap only slightly, and that functional can close a real gap.", "Spin–orbit coupling takes the ground state's density of states at the Fermi level from 0.04 to 0.08 per eV per atom."]}, "run_times": {"this_property": ["r²SCAN+rVV10 single point with electric field gradients, 2 runs (14 atoms): 16 s (256 k-points) and 26 s (529 k-points) on 16 vCPUs (AMD EPYC).", "r²SCAN+rVV10 single point (14 atoms, 256 k-points): 29 s on 16 vCPUs (AMD EPYC).", "Together these used 19 vCPU-minutes."]}}